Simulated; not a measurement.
{"formula": "Zr4Rh5Ir", "space_group": "C2/m", "property": "Mössbauer parameters", "of": {"nucleus": "193Ir"}, "method": {"name": "r²SCAN", "program": "dft", "known_error": "These runs use's own PAW data, which differ from the ground state's."}, "notes": ["Spin–orbit coupling is left out, which can move the gradients at and beside Ir. In our tests it moved some heavy elements' by next to nothing, and Bi's in Bi₂Se₃ by over half.", "Where the asymmetry is near 1, the signs and Vzz's axis say little."], "structure": {"cell": {"a": 14.838, "b": 4.3, "c": 5.622, "beta": 111.11}, "sites": [["Zr", "4i", 0.1959, 0, 0.6238], ["Zr", "4i", 0.4193, 0, 0.1593], ["Rh", "2a", 0, 0, 0], ["Rh", "4i", 0.205, 0, 0.1191], ["Rh", "4i", 0.3856, 0, 0.6508], ["Ir", "2c", 0, 0, 0.5]], "relaxed_in": "r²SCAN", "starting_structure": "a calculated one from the Alexandria database"}, "values": {"sites": {"Ir": {"isomer_shift_mm_per_s": 1.28, "quadrupole_splitting_mm_per_s": 4.2, "Vzz_1e21_V_per_m2": 23.7, "asymmetry": 0.99}}}, "ground_state": {"method": "r²SCAN", "program": "dft", "energy_above_hull_meV_per_atom": 18, "magnetic_order": "none"}, "notes_on_the_results": {"notes": ["The parameters are for atoms at rest. Velocities are for the γ ray of 73 keV. The splitting has the sign of eQVzz, for the ground level's tabulated quadrupole moment Q of +751 mb (Stone, IAEA, INDC(NDS)-0833, 2021).", "At Ir the asymmetry is so near 1 that the quadrupole splitting and Vzz have no sign.", "By Löwdin's projections in the DFT code, Ir's d orbitals hold 8.04 electrons, and dxy + dx²−y² − (dxz + dyz)/2 − dz² is 0.00, with z along the axis of Vzz. These counts move charge from anions to cations, so they compare only between sites with like neighbours, and to about 0.03 electron. A positive imbalance makes Vzz more positive, but uneven p orbitals, which aren't counted, often outweigh it.", "The isomer shift is against Ir metal, from the density at the nucleus by a straight line that is fitted to the measured shifts of 7 sites. So few sites make the known error itself unsure, and five of them are complex ions, which we calculated in salts of our own choice."]}, "run_times": {"this_property": ["r²SCAN single point with electric field gradients (10 atoms, 2,560 k-points): 38 s on 16 vCPUs (Intel Xeon).", "r²SCAN single point with electric field gradients on a coarser k-mesh as a check (10 atoms, 1,125 k-points): 85 s on 4 vCPUs (Intel Xeon).", "r²SCAN single point (10 atoms, 576 k-points): 20 s on 16 vCPUs (AMD EPYC).", "Together these used 21 vCPU-minutes."]}}